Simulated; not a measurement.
{"formula": "Sr3Pd2Ag3", "space_group": "Cmcm", "property": "orbital make-up of the electronic states", "method": {"name": "r²SCAN, with Löwdin's projections of the states", "program": "our DFT code", "known_error": "In our tests on 61 crystals, our DFT code and VASP agreed within 0.05 eV on a centre and 1 point on a share nine times in ten, but another choice of orbitals often changes a share by 10 to 60% of itself, and typically moves a centre by 0.1 eV, or by 0.3 for an early metal's d and 0.7 for a metal's p."}, "notes": ["Our DFT code projects the states on free atoms' orbitals, made orthogonal by Löwdin's method, and our own script averages over energy, so counts and shares are approximate.", "A shell's centre is the mean energy of the middle 80% of its filled states, over all its element's atoms, and its marks are the means around their 10% and 90% points. Its count includes its share of the bonds, so a formally empty shell has one too.", "Energies are from the Fermi level, and states are counted down to −12 eV. A shell may have gaps between its marks, so its centre is a mean and needn't be a level. Weight in a distant band can pull a mark far out, and the centre too.", "Densities of states are of both spins, and are converged to about 5%, except beside narrow peaks and in dips. Those at the Fermi level are averaged over about 0.1 eV, so beside a steep edge they take in its tail.", "The empty d shell of Sr is projected on for the shares, and not for the counts.", "The d shell of Sr is wide enough to take in part of the neighbours' states, so its weight at the Fermi level can be too high."], "caution": "Some of these results are doubtful; see the notes after them.", "values": {"filled_shells": {"Pd 4d": {"electrons_per_atom": 9.7, "centre_eV": -2.3, "lower_mark_eV": -3.8, "upper_mark_eV": -1.7}, "Ag 4d": {"electrons_per_atom": 9.9, "centre_eV": -4.87, "lower_mark_eV": -5.3, "upper_mark_eV": -3.9}}, "states_at_the_fermi_level_per_eV_per_atom": 0.35, "mean_states_per_eV_per_atom_in_ranges_from_the_fermi_level": {"−1.5 to 0 eV": 0.38, "−0.3 to 0 eV": 0.36, "0 to 0.3 eV": 0.41, "0 to 1.5 eV": 0.49}, "shares_at_the_fermi_level_percent": {"Sr 4d": 44, "Pd 4d": 9, "Ag 4d": 3, "the rest": 43}, "states_at_the_fermi_level_per_eV_per_atom_of_its_element": {"Sr 4d": 0.41, "Pd 4d": 0.13, "Ag 4d": 0.028}}, "structure": {"cell": {"a": 4.607, "b": 11.13, "c": 16.101}, "sites": [["Sr", "4c", 0, 0.122, 0.25], ["Sr", "8f", 0, 0.3995, 0.0982], ["Pd", "8f", 0, 0.3024, 0.6078], ["Ag", "4c", 0, 0.8297, 0.25], ["Ag", "8f", 0, 0.1122, 0.0406]], "relaxed_in": "r²SCAN", "starting_structure": "a calculated one from the Alexandria database"}, "ground_state": {"method": "r²SCAN", "program": "our DFT code", "energy_above_hull_meV_per_atom": 48, "magnetic_order": "none"}, "notes_on_the_results": {"notes": ["Within 1.5 eV of the Fermi level the density of states, per eV and atom and averaged over about 0.1 eV, is highest (0.70) at the upper end of that range. Within 1.5 eV of the Fermi level it is lowest (0.28) at −0.55 eV.", "The rest of the states lies in shells that aren't named, such as most elements' outer s, or in no orbital, as between the atoms. At the Fermi level it is so large that the named shells are a poor description. Most metals' empty p shells aren't projected on, so their neighbours' counts and shares take in part of that weight."]}, "run_times": {"this_property": ["Our DFT code, r²SCAN single point with density of states, 2 runs (16 atoms, 192 k-points, 1,024-point k-mesh for the density of states): 83 s to 2.5 min each on 16 vCPUs (Intel Xeon).", "Of these, the runs added for the analysis of the shells (methods run: r²SCAN) used 22 vCPU-minutes.", "Of these, the runs added for the analysis of the Fermi level (methods run: r²SCAN) used 40 vCPU-minutes.", "A calculation may also rest on runs that weren't added for it."]}}